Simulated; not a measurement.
{"formula": "TiNi6Zn3", "space_group": "P2_1/m", "property": "plasma frequency and Fermi velocity", "method": {"name": "r²SCAN", "program": "The DFT code and BoltzTraP2 26.3.1", "known_error": "In our tests on 28 metals, its plasma frequencies missed the measured ones by 13% in the median and were mostly too high, most of all in the magnets Fe and FeSn, at 1.7 and 2.6 times the measured."}, "notes": ["BoltzTraP2 interpolated the bands from 1729 irreducible k-points. The sums over the Fermi surface are at 300 K, without spin–orbit coupling. The plasma frequency is Drude's, unscreened. All electrons are taken to have one mean free path λ, which isn't calculated. Correlations that make electrons heavier are left out."], "values": {"plasma_frequency_eV": 2.98, "rms_fermi_velocity_1e5_m_per_s": 3.04, "resistivity_times_mean_free_path_1e-16_ohm_m2": 18.5, "lowest_plasma_frequency_eV": 2.17, "highest_plasma_frequency_eV": 3.37, "resistivity_times_mean_free_path_along_best_axis_1e-16_ohm_m2": 15.1, "resistivity_times_mean_free_path_along_worst_axis_1e-16_ohm_m2": 31.2}, "structure": {"cell": {"a": 7.7, "b": 3.694, "c": 8.175, "beta": 94.25}, "sites": [["Ti", "2e", 0.0604, 0.25, 0.3791], ["Ni", "2e", 0.1478, 0.25, 0.7035], ["Ni", "2e", 0.3592, 0.25, 0.3014], ["Ni", "2e", 0.5481, 0.25, 0.8983], ["Ni", "2e", 0.7505, 0.25, 0.4967], ["Ni", "2e", 0.8469, 0.25, 0.794], ["Ni", "2e", 0.9489, 0.25, 0.0916], ["Zn", "2e", 0.2486, 0.25, 0.0118], ["Zn", "2e", 0.448, 0.25, 0.6016], ["Zn", "2e", 0.6545, 0.25, 0.194]], "relaxed_in": "r²SCAN", "starting_structure": "a calculated one from the Alexandria database"}, "ground_state": {"method": "r²SCAN", "program": "dft", "energy_above_hull_meV_per_atom": 60, "magnetic_order": "none"}, "notes_on_the_results": {"notes": ["The plasma frequency is 3.37 eV at 5° from [101], 3.25 along b and 2.17 at 2° from [10−1], with a root mean square of 2.98. On their own k-mesh, these sums have 0.43 states per eV and atom at the Fermi level.", "The resistivity times λ is 15.1 × 10⁻¹⁶ Ω m² along b, 15.8 at 9° from [101] and 31.2 at 5° from [10−1], with a harmonic mean of 18.5."]}, "run_times": {"this_property": ["r²SCAN single point with band energies, 10 runs (20 atoms, 210 k-points): from 27 s (bands at 241 k-points) to 1.7 min (bands at 320 k-points) on 16 vCPUs, summing to 12 min.", "BoltzTraP2, band interpolation and Boltzmann transport, 4 runs (20 atoms, 10 bands): from 3 s (96 irreducible k-points) to 18 s (1,729 irreducible k-points) on 4 vCPUs (AMD EPYC), summing to 32 s.", "Together these used 3.3 vCPU-hours."]}}